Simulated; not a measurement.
{"formula": "NaAgMoBr6", "space_group": "P-31c", "property": "relaxed structure and formation energy", "method": {"name": "r²SCAN+U+rVV10 (U = 2.7 eV on Mo)", "program": "dft", "known_error": "On oxides and halides with a U in our tests, it missed measured formation enthalpies by 0.03 eV per atom and volumes by 2% on average. Its competing phases and elements may have used any of our builds. Put on one zero, their energies agreed within 0.13 meV per atom in nine of ten, but about one magnetic run in fifty ended in another state."}, "notes": ["A learned potential took the relaxation's first steps, and DFT finished it. No distortion of lower symmetry was looked for, except any that an order of spins or orbitals brings, so the crystal may be unstable against one.", "The hull is built from a list of measured and predicted phases of these elements, in the same method. Most of those were relaxed by a learned potential and then loosely by DFT, which in a few left the potential's cell as it was.", "The energies of the metals with a U, and of O₂, F₂ and Cl₂, each have a shift that is fitted to measured formation enthalpies.", "The formation energy is relative to bcc Na, fcc Ag, Mo's fitted energy and solid Br₂.", "Our list of phases has no other structure of this formula, so none was compared.", "r²SCAN+U+rVV10 can choose the wrong magnetic order, or give one to a crystal that really has none."], "caution": "Some of these results are doubtful; see the notes after them.", "values": {"formation_energy_eV_per_atom": -0.822, "energy_above_hull_meV_per_atom": 79, "band_gap_eV": 0.17, "gap_is_direct": true, "least_direct_gap_eV": 0.17, "density_g_per_cm3": 4.7, "volume_Å3_per_atom": 27.74, "magnetic_order": "ferromagnetic", "kind_of_order_is_decided_in_this_method": true, "net_moment_μB_per_formula_unit": 2.0, "dimensions_of_bonding": 3, "is_polar": false, "nearest_neighbours_Å": {"Mo–Br": 2.57, "Ag–Br": 2.85, "Na–Br": 2.86}, "neighbours": {"Na": "6 Br at 2.86 Å [NaBr₆ octahedron, angles 80 to 95°]", "Ag": "6 Br at 2.85 Å [AgBr₆ octahedron, angles 86 to 94°]", "Mo": "6 Br at 2.57 Å [MoBr₆ octahedron]", "Br": "1 Mo at 2.57 Å, 1 Ag at 2.85 Å and 1 Na at 2.86 Å"}, "shortest_distances_of_other_pairs_Å": {"Na–Mo": 4.0}, "lowest_mixture_of_other_formulas": [{"formula": "MoBr3", "space_group": "R-3", "share_of_atoms": 0.444, "formation_energy_eV_per_atom": -0.895, "structure_is_by_analogy": true}, {"formula": "Ag3Br4", "space_group": "C2/m", "share_of_atoms": 0.259, "formation_energy_eV_per_atom": -0.397, "structure_is_by_analogy": true}, {"formula": "NaBr", "space_group": "Fm-3m", "share_of_atoms": 0.222, "formation_energy_eV_per_atom": -1.8, "structure_is_from": "the Materials Project"}, {"formula": "Br2", "share_of_atoms": 0.074}], "energy_above_that_mixture_meV_per_atom": 79}, "structure": {"cell": {"a": 6.925, "c": 12.021}, "sites": [["Na", "2c", "1/3", "2/3", 0.25], ["Ag", "2b", 0, 0, 0], ["Mo", "2d", "2/3", "1/3", 0.25], ["Br", "12i", 0.033, 0.3641, 0.6257]], "relaxed_in": "r²SCAN+U+rVV10 (U = 2.7 eV on Mo)", "before_relaxation": {"source": "a calculated one from the Alexandria database", "space_group": "P-31c", "cell": {"a": 7.053, "c": 12.164}, "sites": [["Na", "2c", "1/3", "2/3", 0.25], ["Ag", "2b", 0, 0, 0], ["Mo", "2d", "2/3", "1/3", 0.25], ["Br", "12i", 0.0385, 0.3695, 0.6268]]}}, "notes_on_the_results": {"notes": ["Through its 6 Br, Na shares edges with 3 Mo, and corners with 6 Ag. Through its 6 Br, Ag shares corners with 6 Na and 6 Mo. Through its 6 Br, Mo shares edges with 3 Na, and corners with 6 Ag.", "Occupations of the d shells' natural orbitals, out of 1 for each spin, with U = 2.7 eV on Mo: Mo, majority 0.99 × 2, 0.48 × 2, 0.41 and minority 0.39 × 2, 0.17, 0.13 × 2.", "The electrons with a U may settle in several states, and this is the lowest that a search found in this cell.", "The band gap is direct, at Γ. Both edges of the gap belong to the majority spin. The valence bands are as high at M, to within 0.01 eV.", "The gap in r²SCAN+U+rVV10 may be too narrow, but a U on Mo or W can also open a gap in a crystal that is really a metal."]}, "run_times": {"relaxation_and_ground_state": ["The learned potential PET-MAD, first guess at the structure, which DFT may not use (18 atoms): 9 s on 4 vCPUs (AMD EPYC).", "r²SCAN+U+rVV10 single point, 9 runs (18 atoms, spin-polarised): from 18 s (12 k-points, light settings) to 55 s (32 k-points) on 4 vCPUs, summing to 4.6 min.", "r²SCAN+U+rVV10 single point, 12 runs (spin-polarised): from 8 s (18 atoms, 48 k-points, light settings) to 99 s (36 atoms, 54 k-points) on 16 vCPUs (Intel Xeon), summing to 6.8 min.", "r²SCAN+U+rVV10 search for the lowest filling of the orbitals, 2 runs (18 atoms, 12 k-points, spin-polarised, light settings): 42 s to 5.5 min each on 4 vCPUs (Intel Xeon).", "r²SCAN+U+rVV10 relaxation (18 atoms, 48 k-points, spin-polarised, 5 steps): 28 s on 16 vCPUs (Intel Xeon).", "r²SCAN+U+rVV10 single point (18 atoms, 48 k-points, light settings): 42 s on 4 vCPUs (Intel Xeon).", "r²SCAN+U+rVV10 single point with band energies, 2 runs (18 atoms, 108 k-points, spin-polarised): 29 s (bands at 9 k-points) and 30 s (bands at 51 k-points) on 16 vCPUs (Intel Xeon).", "Together these used 3.0 vCPU-hours."]}}